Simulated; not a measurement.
{"formula": "La2TiAu3Al4", "space_group": "P-4m2", "property": "magnetic moments under pressure", "method": {"name": "r²SCAN, from cells of slightly less and more volume with the shape and atoms relaxed, at 0 K", "program": "dft", "known_error": "In our tests of r²SCAN on three strongly magnetic metals, the net moment's fall with pressure was within 12% of the measured one in two of them, but three times too small in YFe₂, and in 29 crystals whose d ln m/d ln V was 1 or more, another meta-GGA found no magnetic order in half, and typically differed by a factor of two in the rest."}, "notes": ["The values leave out spin–orbit coupling."], "caution": "The crystal's structure or ground state is in some doubt; see the notes after the results.", "values": {"log_moment_slope_with_log_volume": 5.31, "hydrostatic_bulk_modulus_GPa": 94.1}, "structure": {"cell": {"a": 4.352, "c": 11.104}, "sites": [["La", "2g", 0, 0.5, 0.2504], ["Ti", "1a", 0, 0, 0], ["Au", "1b", 0.5, 0.5, 0], ["Au", "2g", 0, 0.5, 0.6276], ["Al", "1c", 0.5, 0.5, 0.5], ["Al", "1d", 0, 0, 0.5], ["Al", "2g", 0, 0.5, 0.8596]], "relaxed_in": "r²SCAN", "starting_structure": "a calculated one from the Alexandria database"}, "ground_state": {"method": "r²SCAN", "program": "dft", "energy_above_hull_meV_per_atom": 58, "magnetic_order": "antiferromagnetic"}, "notes_on_the_results": {"notes": ["With 2% less and more volume (steps of 0.02 in ln V), and the shape and atoms relaxed, in the same magnetic order, the pressure changes by +1.96 and −1.80 GPa, which is a bulk modulus of 94.1 GPa. Each 1% of volume changes a by 0.36% and c by 0.29%.", "The integral of the spin density's size, which is 0.17 μB per atom, changes by −12.03% when squeezed and by +9.21% when stretched, so d ln m/d ln V is 5.31.", "The remaining notes are on the crystal's structure and ground state.", "DFT often gives a metal weak moments that the real one lacks, so this one's may not be real."]}, "run_times": {"this_property": ["r²SCAN relaxation in a fixed cell, 5 runs (20 atoms, 243 k-points, spin-polarised): from 66 s (1 step) to 3.6 min (4 steps) on 16 vCPUs, summing to 9.9 min."]}}